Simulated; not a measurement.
{"material": "amorphous Ga₂₀Ge₁₈S₆₂", "nominal_atomic_percent": {"Ga": 20.0, "Ge": 18.0, "S": 62.0}, "how_its_cells_were_made": "A learned potential (a NEP) cooled 6 melts of about 100 atoms (starting temperature 1200 K) at 0.7 K/ps, under 0.3 GPa, and another, PET-MAD, annealed them. VASP, in r²SCAN+rVV10 without spin, then relaxed each glass's atoms and volume at 0 K. The melts were cooled under a load, which was chosen to bring six trial glasses near their measured densities. So fast a quench leaves more disorder than a real glass has, and the composition may really crystallise or unmix.", "cell": "Number 4 of 6. One cell's values scatter about the glass's.", "atoms_in_the_cell": {"Ga": 20, "Ge": 18, "S": 62}, "structure": {"method": "A learned potential's quench, last relaxed in r²SCAN+rVV10 by our DFT code.", "cubic_cell_side_angstrom": 13.596, "positions_angstrom": {"Ga": [[5.76, 0.86, 6.38], [1.63, 1.0, 4.35], [5.63, 12.33, 8.94], [0.7, 9.52, 0.23], [7.45, 0.62, 2.59], [4.83, 4.42, 6.92], [1.8, 3.09, 7.77], [5.16, 0.42, 12.08], [0.41, 2.62, 11.41], [1.8, 5.79, 9.24], [7.72, 2.56, 13.45], [7.95, 9.32, 10.34], [0.05, 11.86, 7.75], [10.65, 11.1, 8.48], [11.52, 6.26, 5.04], [3.58, 7.74, 2.04], [0.07, 7.93, 2.88], [7.92, 10.24, 7.41], [8.66, 12.04, 5.08], [3.67, 0.78, 2.15]], "Ge": [[8.05, 5.43, 5.44], [10.71, 3.68, 10.67], [0.61, 2.42, 1.16], [4.59, 7.58, 4.73], [9.14, 4.19, 2.19], [5.7, 4.11, 2.76], [1.47, 13.19, 12.88], [1.96, 9.26, 9.38], [9.33, 6.18, 11.73], [10.62, 8.56, 0.3], [5.16, 10.81, 4.85], [12.73, 1.12, 6.05], [10.55, 3.59, 7.13], [10.15, 11.29, 11.89], [2.77, 7.32, 12.11], [4.91, 2.31, 9.44], [9.21, 11.44, 1.71], [12.42, 4.89, 3.09]], "S": [[1.33, 0.6, 10.95], [11.84, 2.58, 12.16], [0.74, 2.7, 5.75], [0.23, 5.92, 1.83], [3.16, 5.52, 10.94], [6.22, 10.01, 8.85], [7.16, 4.59, 0.81], [4.33, 7.16, 0.04], [1.48, 3.62, 13.16], [6.05, 6.34, 6.14], [4.52, 12.3, 10.83], [11.04, 9.21, 11.84], [0.88, 11.15, 12.32], [3.04, 6.32, 3.8], [3.98, 9.16, 6.1], [2.03, 11.28, 8.63], [6.6, 0.93, 8.63], [7.57, 0.46, 4.88], [0.66, 7.62, 12.59], [10.59, 12.35, 0.19], [0.38, 3.89, 9.4], [3.61, 13.19, 0.2], [12.97, 7.95, 4.96], [0.09, 0.27, 0.89], [4.83, 12.4, 6.77], [10.96, 5.86, 10.21], [8.8, 9.26, 1.33], [5.59, 8.42, 2.97], [9.51, 9.06, 8.64], [8.97, 12.32, 7.38], [12.33, 9.39, 1.53], [7.52, 10.03, 5.22], [1.87, 9.3, 2.23], [5.66, 1.87, 1.87], [13.36, 13.32, 4.49], [7.37, 0.65, 12.42], [12.06, 5.17, 6.94], [4.51, 2.51, 11.57], [12.22, 10.44, 7.02], [9.16, 1.84, 1.58], [3.33, 13.22, 4.01], [10.32, 11.95, 3.57], [12.38, 2.81, 2.42], [10.39, 6.36, 0.14], [10.73, 1.99, 5.56], [7.74, 3.69, 4.06], [7.98, 11.15, 11.61], [9.38, 6.94, 4.6], [10.62, 2.32, 8.94], [7.11, 12.13, 1.81], [8.49, 4.4, 7.34], [13.17, 0.41, 8.1], [8.65, 3.98, 11.59], [0.62, 7.72, 8.75], [3.19, 1.45, 8.3], [3.54, 9.04, 10.81], [2.28, 2.57, 2.68], [11.25, 12.32, 10.28], [4.82, 2.72, 5.45], [7.5, 7.31, 11.32], [2.62, 5.17, 7.13], [5.66, 4.3, 8.96]]}}, "density": {"method": "The volume that VASP's r²SCAN+rVV10 gave after the learned potential's quench.", "known_error": "It was about 4% under the measured density in 32 chalcogenide glasses and films.", "g_per_cm3": 3.1}, "thermal_conductivity": {"method": "Calculated by the harmonic theory of Allen and Feldman, in r²SCAN+rVV10 without spin, by our plane-wave PAW DFT code. That relaxed the cell's atoms again at its volume, to 0.003 eV/Å, and found its force constants by perturbation theory, at 420 eV and Γ. They were interpolated to 4×4×4 wavevectors, with the long-ranged forces of the Born charges. A mode's diffusivity sums its couplings to the others by the heat flux, and we gave that sum's delta function a Gaussian's standard deviation of 0.62 meV, which is four spacings of the lower half of the modes. The modes have Bose–Einstein statistics, and the structure is frozen at every temperature. Anharmonicity, the long free paths of sound waves, any electrons' heat and a film's interfaces are left out.", "known_error": "It usually reads low, and it failed its check on changes. For about 35 chalcogenide glasses and films at room temperature, it gave a median of about 0.75 of the measured value, and 0.6 to 1.15 for eight in ten. Most bulk selenides read about 0.7, as did Ge₂Sb₂Te₅, the best-measured film, while one laboratory's films and two Te-rich glasses mostly read high. It followed the changes among bulk Ge–Ga–Se glasses, but among like tellurides it did worse than assuming none. Other temperatures are unchecked, and many such glasses soften or crystallise below 600 K.", "at_300_k_w_per_m_k": 0.264, "along_x_y_and_z_at_300_k_w_per_m_k": [0.229, 0.248, 0.314], "by_temperature_w_per_m_k": {"100 K": 0.205, "150 K": 0.233, "200 K": 0.249, "250 K": 0.258, "300 K": 0.264, "400 K": 0.27, "500 K": 0.273, "600 K": 0.275}}, "dielectric_response": {"method": "Perturbation theory in r²SCAN+rVV10 by our DFT code, on one shifted k-point, with the ions' part from the harmonic modes at Γ. One soft mode can dominate that part in a cell.", "known_error": "These weren't checked against measurements, and defect levels in a quenched cell's gap can inflate them. In 99 chalcogenide cells the electronic constant was a median 6% above that of a method in VASP, and the static one 9%.", "electronic_dielectric_constant": 5.08, "static_dielectric_constant": 8.72, "mean_born_charges_e": {"Ga": 2.5, "Ge": 2.57, "S": -1.55}}, "run_times": ["r²SCAN+rVV10 relaxation, perturbation theory with a field and Allen–Feldman sums in our DFT code (100 atoms): 706 s on 16 vCPUs (AMD EPYC)."]}